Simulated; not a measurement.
{"formula": "V2MoMn", "space_group": "P4/mmm", "property": "altermagnetism and spin splitting", "method": {"name": "r²SCAN", "program": "dft", "known_error": "Its classing of a given order agreed with a second analysis for all 137 antiferromagnets in our tests, so it is as sure as the calculated order and structure."}, "notes": ["In the calculated order, spins are opposed in all of the Mn–V pairs at 2.62 Å and in none of the V–V pairs at 3.01 Å. The real crystal's pattern can be another.", "The remaining notes are on the crystal's structure and ground state.", "r²SCAN can give a metal moments that are too large, or that the real one lacks, and can choose the wrong order."], "structure": {"cell": {"a": 3.031, "c": 6.056}, "sites": [["V", "2g", 0, 0, 0.2511], ["Mo", "1c", 0.5, 0.5, 0], ["Mn", "1d", 0.5, 0.5, 0.5]], "relaxed_in": "r²SCAN", "starting_structure": "a calculated one from the Alexandria database"}, "values": {"is_altermagnet": false, "largest_spin_moment_within_a_sphere_μB": 2.92}, "ground_state": {"method": "r²SCAN", "program": "dft", "energy_above_hull_meV_per_atom": 48, "magnetic_order": "antiferromagnetic"}, "notes_on_the_results": {"notes": ["It isn't an altermagnet, since a translation takes one spin's atoms to the other's, which makes the two spins' bands the same at every k-point. None of the orders that were searched is one.", "The remaining notes are on the crystal's structure and ground state.", "Another structure of this formula, one built by analogy with a form of V₂CrMn, in space group Fm-3m, lies 21 meV per atom below the crystal."]}}